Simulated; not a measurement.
{"formula": "LiZn(CO3)(OH)", "space_group": "Pmn2_1", "property": "Raman spectrum", "method": {"name": "harmonic modes at Γ, from force constants, Born charges and Raman tensors by perturbation theory in r²SCAN, with Placzek's formula for a powder's areas at 532 nm and 300 K, off resonance", "program": "The DFT code, with our own scripts for the modes, their symmetries and their areas", "known_error": "In our tests on 40 insulators, half of 110 measured Raman lines were met within 1.4%, and nine in ten within 7%; the line of largest area was the one that is measured strongest in 8 of 10 crystals (whose spectra we took from memory), and no efficiency was set against a measured one."}, "notes": ["Strongest means of largest area. Widths aren't calculated, and a narrow line may stand taller.", "Only a few kinds of bond are examined in naming a mode's motion, so it may also stretch others.", "Stability away from Γ wasn't calculated.", "The remaining notes are on the crystal's structure and ground state.", "The gap in r²SCAN is typically 20 to 30% too narrow, by our tests."], "structure": {"cell": {"a": 3.305, "b": 5.292, "c": 9.531}, "sites": [["Li", "2a", 0, 0.1668, 0], ["Zn", "2a", 0, 0.4295, 0.338], ["H", "2a", 0, 0.6283, 0.029], ["C", "2a", 0, 0.9413, 0.2715], ["O", "2a", 0, 0.1485, 0.1996], ["O", "2a", 0, 0.5258, 0.9436], ["O", "2a", 0, 0.728, 0.2079], ["O", "2a", 0, 0.9549, 0.4061]], "relaxed_in": "r²SCAN", "starting_structure": "a calculated one from the Open Quantum Materials Database"}, "values": {"lines_allowed_by_symmetry": 45, "strongest_line_cm-1": 3463, "strongest_line_percent_of_area": 26, "strongest_line_efficiency_1e-9_per_cm_per_sr": 45, "total_efficiency_1e-9_per_cm_per_sr": 170, "lines": [{"frequency_cm-1": 34, "symmetry": "A2", "area_percent_of_strongest": null, "kinetic_energy_and_motion": "Zn 57%, O 33%"}, {"frequency_cm-1": 55, "symmetry": "A1", "area_percent_of_strongest": 8, "kinetic_energy_and_motion": "Zn 63%, O 29%"}, {"frequency_cm-1": 100, "symmetry": "A2", "area_percent_of_strongest": "<1", "kinetic_energy_and_motion": "O 87%"}, {"frequency_cm-1": 105, "symmetry": "B1", "area_percent_of_strongest": 33, "kinetic_energy_and_motion": "O 66%, Zn 27%"}, {"frequency_cm-1": 126, "symmetry": "B1", "area_percent_of_strongest": "<1", "kinetic_energy_and_motion": "O 95%; turns CO₃ groups"}, {"frequency_cm-1": 127, "symmetry": "A2", "area_percent_of_strongest": 40, "kinetic_energy_and_motion": "O 94%; turns CO₃ groups"}, {"frequency_cm-1": 127, "symmetry": "B2", "area_percent_of_strongest": 1, "kinetic_energy_and_motion": "Zn 70%, O 26%"}, {"frequency_cm-1": 144, "symmetry": "A1", "area_percent_of_strongest": 10, "kinetic_energy_and_motion": "O 70%"}, {"frequency_cm-1": 146, "symmetry": "A2", "area_percent_of_strongest": 3, "kinetic_energy_and_motion": "O 59%, Zn 21%"}, {"frequency_cm-1": 155, "symmetry": "B1", "area_percent_of_strongest": 20, "kinetic_energy_and_motion": "O 71%, Li 15%; turns CO₃ groups"}, {"frequency_cm-1": 156, "symmetry": "B2", "area_percent_of_strongest": 6, "kinetic_energy_and_motion": "O 52%, Zn 42%"}, {"frequency_cm-1": 216, "symmetry": "A1", "area_percent_of_strongest": 19, "kinetic_energy_and_motion": "O 43%, Zn 42%"}, {"frequency_cm-1": 241, "symmetry": "B2", "area_percent_of_strongest": 1, "kinetic_energy_and_motion": "O 65%, C 18%; shifts CO₃ groups"}, {"frequency_cm-1": 260, "symmetry": "A1", "area_percent_of_strongest": 2, "kinetic_energy_and_motion": "O 70%, Li 21%; shifts OH groups"}, {"frequency_cm-1": 293, "symmetry": "B2", "area_percent_of_strongest": 4, "kinetic_energy_and_motion": "O 77%"}, {"frequency_cm-1": 356, "symmetry": "A1", "area_percent_of_strongest": "<1", "kinetic_energy_and_motion": "O 68%, Zn 21%; stretches Zn–O"}, {"frequency_cm-1": 359, "symmetry": "B2", "area_percent_of_strongest": "<1", "kinetic_energy_and_motion": "O 73%, Zn 19%; stretches Zn–O"}, {"frequency_cm-1": 370, "symmetry": "B1", "area_percent_of_strongest": "<1", "kinetic_energy_and_motion": "Li 78%, O 19%"}, {"frequency_cm-1": 373, "symmetry": "A2", "area_percent_of_strongest": "<1", "kinetic_energy_and_motion": "Li 77%, O 21%"}, {"frequency_cm-1": 393, "symmetry": "B2", "area_percent_of_strongest": "<1", "kinetic_energy_and_motion": "O 53%, Li 43%"}, {"frequency_cm-1": 402, "symmetry": "A1", "area_percent_of_strongest": 13, "kinetic_energy_and_motion": "O 58%, Li 38%"}, {"frequency_cm-1": 440, "symmetry": "A1", "area_percent_of_strongest": 13, "kinetic_energy_and_motion": "O 58%, Li 29%"}, {"frequency_cm-1": 448, "symmetry": "B2", "area_percent_of_strongest": "<1", "kinetic_energy_and_motion": "O 53%, Li 29%"}, {"frequency_cm-1": 474, "symmetry": "B1", "area_percent_of_strongest": "<1", "kinetic_energy_and_motion": "O 80%, Zn 16%; shifts OH groups"}, {"frequency_cm-1": 474, "symmetry": "A2", "area_percent_of_strongest": "<1", "kinetic_energy_and_motion": "O 80%, Zn 16%; shifts OH groups"}, {"frequency_cm-1": 508, "symmetry": "A1", "area_percent_of_strongest": "<1", "kinetic_energy_and_motion": "Li 82%, O 16%"}, {"frequency_cm-1": 524, "symmetry": "B2", "area_percent_of_strongest": "<1", "kinetic_energy_and_motion": "Li 86%"}, {"frequency_cm-1": 719, "symmetry": "B2", "area_percent_of_strongest": "<1", "kinetic_energy_and_motion": "O 92%; bends CO₃ groups"}, {"frequency_cm-1": 722, "symmetry": "A1", "area_percent_of_strongest": 3, "kinetic_energy_and_motion": "O 90%; bends CO₃ groups"}, {"frequency_cm-1": 763, "symmetry": "A1", "area_percent_of_strongest": 9, "kinetic_energy_and_motion": "O 93%; bends CO₃ groups"}, {"frequency_cm-1": 765, "symmetry": "B2", "area_percent_of_strongest": 3, "kinetic_energy_and_motion": "O 89%; bends CO₃ groups"}, {"frequency_cm-1": 833, "symmetry": "A2", "area_percent_of_strongest": "<1", "kinetic_energy_and_motion": "C 79%, O 21%; bends CO₃ groups"}, {"frequency_cm-1": 834, "symmetry": "B1", "area_percent_of_strongest": "<1", "kinetic_energy_and_motion": "C 79%, O 21%; bends CO₃ groups"}, {"frequency_cm-1": 905, "symmetry": "A1", "area_percent_of_strongest": 1, "kinetic_energy_and_motion": "H 92%; turns OH groups"}, {"frequency_cm-1": 931, "symmetry": "B2", "area_percent_of_strongest": 2, "kinetic_energy_and_motion": "H 89%; turns OH groups"}, {"frequency_cm-1": 1003, "symmetry": "B1", "area_percent_of_strongest": 1, "kinetic_energy_and_motion": "H 95%; turns OH groups"}, {"frequency_cm-1": 1003, "symmetry": "A2", "area_percent_of_strongest": "<1", "kinetic_energy_and_motion": "H 95%; turns OH groups"}, {"frequency_cm-1": 1091, "symmetry": "A1", "area_percent_of_strongest": 53, "kinetic_energy_and_motion": "O 100%; stretches C–O symmetrically"}, {"frequency_cm-1": 1094, "symmetry": "B2", "area_percent_of_strongest": "<1", "kinetic_energy_and_motion": "O 99%; stretches C–O symmetrically"}, {"frequency_cm-1": 1458, "symmetry": "A1", "area_percent_of_strongest": 3, "kinetic_energy_and_motion": "C 74%, O 25%; stretches C–O antisymmetrically"}, {"frequency_cm-1": 1466, "symmetry": "B2", "area_percent_of_strongest": 2, "kinetic_energy_and_motion": "C 75%, O 25%; stretches C–O antisymmetrically"}, {"frequency_cm-1": 1501, "symmetry": "A1", "area_percent_of_strongest": 3, "kinetic_energy_and_motion": "C 73%, O 26%; stretches C–O antisymmetrically"}, {"frequency_cm-1": 1554, "symmetry": "B2", "area_percent_of_strongest": "<1", "kinetic_energy_and_motion": "C 71%, O 28%; stretches C–O antisymmetrically"}, {"frequency_cm-1": 3463, "symmetry": "A1", "area_percent_of_strongest": 100, "kinetic_energy_and_motion": "H 94%; stretches O–H"}, {"frequency_cm-1": 3504, "symmetry": "B2", "area_percent_of_strongest": 20, "kinetic_energy_and_motion": "H 94%; stretches O–H"}], "optical_modes_by_where_symmetry_allows_them": {"Raman": "8A2", "Raman and infrared": "15A1 + 7B1 + 15B2"}, "mean_electronic_permittivity": 2.5}, "ground_state": {"method": "r²SCAN", "program": "dft", "energy_above_hull_meV_per_atom": 0, "magnetic_order": "none"}, "notes_on_the_results": {"notes": ["Its lines under 50 cm⁻¹ aren't counted among the strongest, in the shares or in the efficiencies. They lie close to the laser's own line, and their areas go nearly as the inverse square of an unsure frequency. As calculated, and in percent of the strongest line above 50 cm⁻¹, the area is under 1 at 34 cm⁻¹.", "In the vibration at 3463 cm⁻¹, with the largest move of an atom taken as 0.1 Å, the first-order changes of length include +0.11 Å for O–H (0.98 Å long).", "For the three strongest lines above 50 cm⁻¹, the sites with at least 15% of the kinetic energy are: H (94%) in the A1 line at 3463 cm⁻¹; O1 (35%), O4 (34%) and O3 (32%) in the A1 line at 1091 cm⁻¹; O3 (45%) and O1 (44%) in the A2 line at 127 cm⁻¹. An element's sites are numbered in the structure's order.", "Polar modes are given at their transverse frequencies, with only the Raman area that is scattered within about 15 cm⁻¹ of those. Their longitudinal and oblique waves scatter at other frequencies, up to 3512 cm⁻¹, and are left out of the lines, the total and the shares."]}, "run_times": {"this_property": ["r²SCAN DFPT Γ-point phonons, permittivity and Born charges with their ground state (16 atoms, 60 k-points, further k-points of its own for the field's response): 35 s on 16 vCPUs (AMD EPYC).", "r²SCAN DFPT Raman tensors and χ⁽²⁾ with their ground state (16 atoms, 30 k-points, 105-point k-mesh for the density and further k-points of its own for the field's response): 53 s on 16 vCPUs (AMD EPYC).", "Together these used 23 vCPU-minutes."]}}